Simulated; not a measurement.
{"formula": "CsRbRuO4", "space_group": "P2_1/m", "property": "magnetic ground state among collinear orders", "method": {"name": "r²SCAN", "program": "dft", "known_error": "On insulators without a U in our tests, it told rightly whether a magnet has a net moment or is an antiferromagnet in 124 of 135, missed measured ordered moments by 0.4 μB on average, and gave an order to 9 of 22 that really have none. Its competing phases and elements may have used any of our builds. Put on one zero, their energies agreed within 0.13 meV per atom in nine of ten, but about one magnetic run in fifty ended in another state."}, "notes": ["The moments are spins alone, and a site's is that within a sphere whose radius is about 0.4 of its atom's shortest bond. That holds only a third to three quarters of a 4d or 5d ion's spin.", "A label such as O1 counts that element's sites, in the structure's order."], "caution": "Some of these results are doubtful; see the notes after them.", "values": {"magnetic_order": "antiferromagnetic", "kind_of_order_is_decided_in_this_method": true, "net_moment_μB_per_formula_unit": 0.0, "site_moments_μB": {"Ru": [0.79, -0.79], "O1": [0.19, -0.19], "O2": [0.17, -0.17], "O3": [0.18, -0.18]}, "list_of_orders": [{"order": "the ground state's order (spins opposed in half of the Ru–Ru pairs at 5.19 Å, half at 5.56 Å and none at 5.79 Å)", "energy_meV_per_magnetic_atom": -1.6}, {"order": "spins opposed in half of the Ru–Ru pairs at 5.19 Å, half at 5.56 Å and all at 5.79 Å", "energy_meV_per_magnetic_atom": -1.4}, {"order": "spins opposed in none of the Ru–Ru pairs at 5.19 Å, all at 5.56 Å and none at 5.79 Å", "energy_meV_per_magnetic_atom": -1.1}, {"order": "spins opposed in all of the Ru–Ru pairs at 5.19 Å, all at 5.56 Å and none at 5.79 Å", "energy_meV_per_magnetic_atom": -0.9}, {"order": "parallel spins", "energy_meV_per_magnetic_atom": 0}]}, "structure": {"cell": {"a": 5.786, "b": 6.291, "c": 8.424, "beta": 106.17}, "sites": [["Cs", "2e", 0.1581, 0.25, 0.1243], ["Rb", "2e", 0.792, 0.25, 0.4852], ["Ru", "2e", 0.4006, 0.25, 0.7448], ["O", "2e", 0.3086, 0.25, 0.5219], ["O", "2e", 0.7188, 0.25, 0.8047], ["O", "4f", 0.276, 0.0172, 0.8038]], "relaxed_in": "r²SCAN", "starting_structure": "a calculated one from the Alexandria database"}, "ground_state": {"method": "r²SCAN", "program": "dft", "energy_above_hull_meV_per_atom": 19}, "notes_on_the_results": {"notes": ["By their coarse meshes of k-points, the list's energies can be several meV off.", "Spins are opposed in half of the Ru–Ru pairs at 5.19 Å and in half at 5.56 Å. The spins form alternating (210) layers, 2.5 Å apart.", "This is the lowest state found from 11 collinear starts. The list's distances and energies, per Ru, are from rougher runs with fewer k-points, on the structure relaxed from parallel spins. With the full k-points, and relaxed only where that promised a gain, this state lies 1.6 meV per Ru below parallel spins. Relaxing this order promised next to no gain, so its structure is the one to which the parallel start relaxed. The list leaves out further states, from −0.8 up.", "Without a U, the gap in r²SCAN of a compound with moments on an open d shell can be several times too narrow.", "The ground state leaves out spin–orbit coupling, which is strong on Ru, and can change or remove the moments, and with them the order and any gap."]}}